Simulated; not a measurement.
{"fragment": "Al(N(CH3)2)3", "formula": "AlC6H18N3", "covered_by": "PF3*, 6 in the cell, or 3.7 a nm²", "face": "NiAl(110)", "about": "Part of a network of reactions for the thermal atomic layer deposition of NiAl on itself. The slab was cut from the crystal at rev-vdW-DF2's lattice (a = 2.881 Å), and is 6.2 Å thick, with its lowest 50% of atoms held and Al and Ni outermost. In rev-vdW-DF2 it had the lowest surface energy of 8 endings of 5 low-index faces that aren't polar, each in its smallest cell, at chemical potentials midway between those of the film's equilibria with its two neighbouring solids. In rev-vdW-DF2's tests of this slab with Cl, CO and an adatom, a finer k-mesh than the energies' moved an energy of adsorption by up to 0.02 eV (1.2%), a wider cell (where the site was the same) by 0.01 eV (1.1%), and more held layers by 0.04 eV (2.9%), where the percentages are of those energies' mean size.", "method": "Plane-wave PAW DFT in our DFT code. rev-vdW-DF2 made the structures and vibrations, from starts that learned potentials proposed, and r²SCAN+rVV10, optB88-vdW and RPBE are single points on those structures. optB88-vdW is close kin to rev-vdW-DF2, so their agreement shows little. RPBE has no dispersion, so it binds large fragments too weakly, to the slab and to each other. A star marks what is adsorbed. Energies are electronic, with no zero-point energy unless they say so. PET-MAD ran with D3 dispersion. The slab is Al56Ni56, with its lowest 56 atoms held, in a cell of 1.64 nm² by 27.5 Å, with a dipole correction. Its k-mesh is 2×2 shifted for structures and 3×3 for energies, which are extrapolated from a Gaussian smearing of 0.2 eV. Each energy had a search for lower electronic states. rev-vdW-DF2's also tested for a magnet, and the other methods have spin only where it found one. In a bond or a structure the slab's atoms are marked (s) and the layer's (l), and z is from the slab's highest atom under the layer alone. Atoms count as bonded within 1.22 times the sum of their covalent radii plus 0.1 Å, and hollows of different stacking aren't told apart. Wavenumbers are with the slab held still, so by the reduced mass the stretch of a bond to one of its atoms is too low, by up to about half where that atom is much the lighter. The layer is held still too, so the stretch of a heavy atom's bond to one of its light atoms can be several times too low. The layer's copies are spectators, and whatever the equation names is added to them. Every structure has that same count, which stay whole on the slab but are arranged anew, and its energy is taken against the layer alone, as its own search arranged it, which needn't be the lowest way. What is added can squeeze the spectators into the rest of a small cell, which can cost more than on a wide face at this coverage. Only a metal atom that is added, bare or in a complex, may bond to spectators, and not if one of its ligands is their like. Any other bond to one counts as another species, and so as another step. Whether such a layer would form, or last at a process's temperature, isn't tested here.", "the_layer_alone_in_rev-vdW-DF2": {"copies_by_their_bonds": {"P to 1 Ni": 6}}, "known_errors": ["Against 9 binding energies of H, O and small molecules on Ru, Rh and Ir, derived from measurements, the mean absolute error was 0.33 eV (29% of the mean size) in rev-vdW-DF2, 0.49 (43%) in r²SCAN+rVV10, 0.33 (29%) in optB88-vdW and 0.29 (25%) in RPBE. In rev-vdW-DF2, all of them were too strong. RPBE's error is mostly that of NH₃ and two alkanes, which it binds too weakly or not at all. In rev-vdW-DF2, 7 differences between them of over 0.2 eV (0.61 on average) were 25% off, and 100% had the right sign. So rev-vdW-DF2 missed our pass mark (0.2 eV and 25%, with differences under 50% off and 85% right in sign). Trends between faces are barely tested. No measured case had a halogen, a precursor or a large ligand, or was on Mo or a compound.", "In all 26 whole reactions that were checked against tabulated enthalpies (of metal halides, carbonyls and RuO₄), all four methods put the way from the gaseous precursor to the film too far uphill, by a mean 1.6 to 1.9 eV a molecule (47% to 57% of the mean size). Their spread doesn't show this error, and how it's shared among the steps is unknown.", "That check is of clean faces. Among spectators only two values were checked, water's binding among O on Ru and CO's barrier to burning among O on Rh (with 0.44 of a layer, against the measured 0.5), and the mean absolute error was 0.18 eV (20% of the mean size) in rev-vdW-DF2, 0.33 (37%) in r²SCAN+rVV10, 0.18 (21%) in optB88-vdW and 0.27 (30%) in RPBE. These are too few for a pass.", "A lower arrangement may exist. A fragment that is no step's reactant has seldom had such a start.", "Of 161 random states and tops on covered faces, a search twice as long from another seed found one lower by over 0.1 eV for 29 (18%), by 1.12 eV at most, and only a higher one for 25. It found one for 1 of the 2 that had none.", "In 14 random cases with no spin in the narrower cells, VASP's r²SCAN+rVV10 gave the saddles' heights over their two ends within 0.008 eV of this program's on average (1.0% of their mean size), and 0.04 eV at worst."], "search": "The learned potential PET-MAD relaxed 56 starts, and then 48 changes to the lowest. The starts brought the free molecule down onto the layer or into a hole in it, or took its poses from the clean face, so a lower form may lie behind a barrier. Some were set aside, as a spectator rose out of contact with the slab (2 starts); a spectator broke up (1 start). Another learned potential relaxed the lowest again. DFT relaxed 5 of the proposed structures.", "reaction": "Al(N(CH3)2)3(g) → Al(N(CH3)2)3*", "its_energy_eV": {"covered": {"rev-vdW-DF2": -1.31, "r²SCAN+rVV10": -1.7, "optB88-vdW": -1.63, "RPBE": 2.1, "range": "3.80 eV, 226% of their mean size (0.39 eV without RPBE)", "signs": "differ, but only by RPBE's"}, "clean": {"rev-vdW-DF2": -2.57, "r²SCAN+rVV10": -2.76, "optB88-vdW": -2.69, "RPBE": -0.75}}, "rise_from_the_clean_face_eV": {"rev-vdW-DF2": 1.26, "r²SCAN+rVV10": 1.06, "optB88-vdW": 1.06, "RPBE": 2.85, "range": "1.79 eV, 115% of their mean size (0.20 eV without RPBE)", "signs": "agree"}, "entrance": "PET-MAD pressed the molecule through the layer onto the slab and lifted it off in several ways, and DFT relaxed only the highest point of the lowest one or two, with the height of its centre held and springs that keep its bonds from stretching far, which can raise it. A point whose layer then moved by over 0.8 Å is passed over, so the easiest way in may be lower. It lay 3.7 Å from the slab, and at -0.16 eV against the free molecule in rev-vdW-DF2. So no clear barrier over the gas was seen, but the potential may hide one further in. The layer moved by up to 0.7 Å in that relaxation, so a point further in may lie higher.", "in_rev-vdW-DF2": {"bonded": "Al to 2 Al and 1 Ni; N to 1 Al (×2)", "bonded_on_the_clean_face": "Al to 2 Al and 1 Ni; N to 1 Al (×2)", "bonds_to_the_slab_Å": {"Al1–Ni(s)": [2.41], "Al1–Al(s)": [2.88, 3.01], "N6–Al(s)": [2.02], "N24–Al(s)": [2.03]}, "own_bonds_Å": {"Al1–N6": 1.96, "C2–N6": 1.48, "N6–C7": 1.47, "Al1–N15": 1.82, "C11–N15": 1.45, "N15–C16": 1.44, "Al1–N24": 1.99, "C20–N24": 1.48, "N24–C25": 1.48}, "bader_charge_e": -0.11, "bader_charges_e": {"Al1": 2.27, "C2": 0.3, "N6": -1.51, "C7": 0.31, "C11": 0.35, "N15": -1.37, "C16": 0.37, "C20": 0.29, "N24": -1.49, "C25": 0.3}, "work_function_eV": {"the_layer_alone": 5.21, "with_it": 4.65}, "to_the_nearest_spectators_Å": ["H21–F(l) 2.18", "H22–F(l) 2.18", "H8–F(l) 2.22"], "structure_Å": "Al1 0.00 0.00 2.09; C2 1.83 -2.11 2.78; H3 1.67 -2.11 3.87; H4 1.04 -2.72 2.33; H5 2.80 -2.58 2.57; N6 1.81 -0.74 2.23; C7 2.85 0.02 2.92; H8 3.03 0.98 2.42; H9 2.59 0.22 3.97; H10 3.78 -0.56 2.92; C11 -0.40 -0.84 4.78; H12 -0.40 -1.86 5.21; H13 0.63 -0.45 4.84; H14 -1.01 -0.21 5.47; N15 -0.91 -0.82 3.43; C16 -2.29 -1.23 3.41; H17 -2.95 -0.54 3.99; H18 -2.67 -1.26 2.38; H19 -2.42 -2.23 3.86; C20 -1.48 2.09 3.10; H21 -1.80 3.13 3.15; H22 -2.24 1.51 2.56; H23 -1.42 1.68 4.12; N24 -0.18 1.96 2.40; C25 0.86 2.54 3.26; H26 0.54 3.51 3.67; H27 1.08 1.89 4.12; H28 1.79 2.69 2.69; Al(s) 2.05 -0.75 0.22; Al(s) -0.27 2.52 0.45; Ni(s) -0.31 0.07 -0.30; F(l) -1.25 5.24 3.12; F(l) -4.32 1.20 3.13; F(l) 4.06 2.79 3.19"}, "run_times": ["a search for a fragment's layers with the learned potential PET-MAD (168 atoms): 5,072 s on 16 vCPUs (AMD EPYC).", "anneals by molecular dynamics, and relaxations with a learned potential, and not DFT (136 atoms): 103 s on one shared H100.", "relaxations with a learned potential, and not DFT, 2 runs (136 to 164 atoms): 2 s each on one shared H100.", "rev-vdW-DF2 relaxation of a slab in our DFT code, 10 runs (136 to 164 atoms): 148 to 1,019 s each on 16 vCPUs (AMD EPYC, Intel Xeon).", "rev-vdW-DF2 single point on a slab in our DFT code, with a search for lower electronic states, 5 runs (136 atoms): 112 to 887 s each on 16 vCPUs (AMD EPYC, Intel Xeon).", "a search for a fragment's poses with the learned potential PET-MAD (140 atoms): 2,565 s on 16 vCPUs (AMD EPYC).", "a search for a fragment's poses among spectators with the learned potential PET-MAD (164 atoms): 1,714 s on 16 vCPUs (Intel Xeon).", "r²SCAN+rVV10 single point on a slab in our DFT code, with a search for lower electronic states, 4 runs (136 to 164 atoms): 296 to 406 s each on 16 vCPUs (AMD EPYC, Intel Xeon).", "optB88-vdW single point on a slab in our DFT code, with a search for lower electronic states, 4 runs (136 to 164 atoms): 91 to 233 s each on 16 vCPUs (AMD EPYC, Intel Xeon).", "RPBE single point on a slab in our DFT code, with a search for lower electronic states, 4 runs (136 to 164 atoms): 78 to 145 s each on 16 vCPUs (AMD EPYC, Intel Xeon).", "a run of our DFT code that needed more memory, 2 runs (164 atoms): 270 to 1,411 s each on 16 vCPUs (AMD EPYC, Intel Xeon).", "rev-vdW-DF2 single point on a slab in our DFT code, with a search for lower electronic states, 2 runs (164 atoms): 308 to 939 s each on 32 vCPUs (AMD EPYC, Intel Xeon).", "rev-vdW-DF2 force constants of an adsorbate by finite differences in our DFT code, 5 runs (164 atoms): 1,109 to 3,588 s each on 16 vCPUs (AMD EPYC, Intel Xeon).", "rev-vdW-DF2 relaxation with a molecule's height held in our DFT code, with the learned potential PET-MAD choosing the steps, 2 runs (164 atoms): 272 to 377 s each on 16 vCPUs (AMD EPYC, Intel Xeon)."]}